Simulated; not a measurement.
{"formula": "Zn2SiO4", "space_group": "Pnma", "property": "orbital make-up of the electronic states", "method": {"name": "r²SCAN, with Löwdin's projections of the states", "program": "our DFT code", "known_error": "In our tests on 61 crystals, our DFT code and VASP agreed within 0.05 eV on a centre and 1 point on a share nine times in ten, but another choice of orbitals often changes a share by 10 to 60% of itself, and typically moves a centre by 0.1 eV, or by 0.3 for an early metal's d and 0.7 for a metal's p."}, "notes": ["Our DFT code projects the states on free atoms' orbitals, made orthogonal by Löwdin's method, and our own script averages over energy, so counts and shares are approximate.", "A shell's centre is the mean energy of the middle 80% of its filled states, over all its element's atoms, and its marks are the means around their 10% and 90% points. Its count includes its share of the bonds, so a formally empty shell has one too.", "What a shell has below the lowest energy that is counted, as in the 2s bands of N, O and F, is left out, so its count can be short.", "In our tests against measurement (in arXiv:1505.05245 and arXiv:2007.11150), r²SCAN put the d states of Zn and Cd 1.6 to 3.2 eV too high.", "Energies are from the valence-band top, and states are counted down to −12 eV, or −17 for Zn 3d. A shell may have gaps between its marks, so its centre is a mean and needn't be a level. Weight in a distant band can pull a mark far out, and the centre too.", "The shares of the highest filled and the lowest empty state are means over any states that are degenerate with them. Those within 0.3 eV can differ, since a flatter band nearby can outweigh that state.", "The remaining notes are on the crystal's structure and ground state.", "A crystal with this formula and space group has been made, but this one began from another, predicted structure, and needn't have the same arrangement of atoms.", "The gap in r²SCAN is typically 20 to 30% too narrow, by our tests."], "caution": "Some of these results are doubtful; see the notes after them.", "values": {"filled_shells": {"Zn 3d": {"electrons_per_atom": 10.0, "centre_eV": -4.18, "lower_mark_eV": -5.4, "upper_mark_eV": -2.2}, "Si 3p": {"electrons_per_atom": 0.9, "centre_eV": -4.59, "lower_mark_eV": -6.4, "upper_mark_eV": -1.9}, "O 2p": {"electrons_per_atom": 5.3, "centre_eV": -3.11, "lower_mark_eV": -6.1, "upper_mark_eV": -0.5}}, "shares_within_0.3_eV_of_the_valence_band_top_percent": {"O 2p": 80, "Zn 3d": 18, "the rest": 1}, "shares_within_0.3_eV_of_the_conduction_band_bottom_percent": {"O 2p": 3, "Si 3p": 1, "the rest": 96}, "shares_of_the_highest_filled_state_percent": {"O 2p": 80, "Zn 3d": 19, "the rest": 1}, "shares_of_the_lowest_empty_state_percent": {"Si 3p": 1, "the rest": 99}}, "structure": {"cell": {"a": 10.255, "b": 6.011, "c": 4.787}, "sites": [["Zn", "4a", 0, 0, 0], ["Zn", "4c", 0.2199, 0.25, 0.4844], ["Si", "4c", 0.404, 0.25, 0.9265], ["O", "4c", 0.0518, 0.25, 0.7176], ["O", "4c", 0.4071, 0.25, 0.265], ["O", "8d", 0.1646, 0.5328, 0.2803]], "relaxed_in": "r²SCAN", "starting_structure": "a calculated one from the Materials Project"}, "ground_state": {"method": "r²SCAN", "program": "our DFT code", "energy_above_hull_meV_per_atom": 63, "magnetic_order": "none"}, "notes_on_the_results": {"notes": ["The rest of the states lies in shells that aren't named, such as most elements' outer s, or in no orbital, as between the atoms. At the conduction-band bottom it is so large that the named shells are a poor description. Most metals' empty p shells aren't projected on, so their neighbours' counts and shares take in part of that weight.", "The remaining notes are on the crystal's structure and ground state.", "The crystal lies 63 meV per atom above another structure of this formula, a measured one (COD 9007627) in space group R-3."]}, "run_times": {"this_property": ["Our DFT code, r²SCAN single point with density of states (28 atoms, 72 k-points, 648-point k-mesh for the density of states): 56 s on 16 vCPUs (Intel Xeon)."]}}